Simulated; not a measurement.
{"formula": "Ir3Sn7", "space_group": "Im-3m", "property": "Bader charges", "method": {"name": "r²SCAN, with Bader's analysis of the density", "program": "our DFT code", "known_error": "In our tests on over 100 crystals, our DFT code's and VASP's mean charges of an element differed by 0.01 e in the median, and by about 0.3 e at most, in perchlorates, where our DFT code's match a calculation with all the electrons."}, "notes": ["A Bader charge is not an oxidation state: in a salt it's usually smaller, and in an alloy it also counts how the atoms share the space.", "Our own script averages the atoms' charges, and gives any maximum of the density on a bond between two like atoms of a non-metal or metalloid to those atoms.", "Electrons between the atoms, as in an electride, count as an atom's unless the density has a maximum there.", "The values leave out spin–orbit coupling.", "The remaining notes are on the crystal's structure and ground state.", "r²SCAN puts grey tin, the reference for Sn, about 0.1 eV per atom too far below white tin, the metal (against the real difference in Mehl et al., arXiv:2010.07168). So a metal's formation energy can be about 0.1 eV too high for each Sn atom, as our fit to measured intermetallics also finds, with a wide scatter. That changes its energy above the hull only where elemental Sn is a competing phase."], "values": {"mean_charges_e": {"Ir": -1.29, "Sn": 0.55}, "mean_basin_volumes_Å3": {"Ir": 22.5, "Sn": 20.3}}, "structure": {"cell": {"a": 9.429}, "sites": [["Ir", "12e", 0.3421, 0, 0], ["Sn", "12d", 0.25, 0, 0.5], ["Sn", "16f", 0.1648, 0.1648, 0.1648]], "relaxed_in": "r²SCAN", "starting_structure": "a measured one from the Crystallography Open Database"}, "ground_state": {"method": "r²SCAN", "program": "our DFT code", "energy_above_hull_meV_per_atom": 23, "magnetic_order": "none"}, "notes_on_the_results": {"notes": ["The remaining notes are on the crystal's structure and ground state.", "Spin–orbit coupling takes the ground state's density of states at the Fermi level from 0.09 to 0.18 per eV per atom."]}, "run_times": {"this_property": ["Our DFT code, r²SCAN single point with Bader charges (20 atoms, 6×6×6 k-mesh): 47 s on 4 vCPUs (Intel Xeon)."]}}